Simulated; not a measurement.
{"formula": "K3Ge(OH)S3·H2O", "space_group": "P-1", "property": "point defect", "of": {"defect": "F on O's site", "site": ["O", "2i", 0.3997, 0.0032, 0.2915]}, "method": {"name": "HSE06 supercell at one k-point, with the atoms held where r²SCAN left them after a search in PBEsol, and corrected for its size", "program": "VASP 6.6.1, with our DFT code for the band gap and the permittivities, and pydefect 0.10.1 for the correction"}, "notes": ["Only the nearest neighbours are listed, so longer bonds may be left out.", "The remaining notes are on the crystal's structure and ground state.", "The gap in r²SCAN is typically 20 to 30% too narrow, by our tests."], "caution": "Some of these results are doubtful; see the notes after them.", "values": {"host_band_gap_eV": 4.28, "stable_charges": [1, -1], "transition_levels": [{"charges": "+1/-1", "above_valence_band_eV": 2.57, "below_conduction_band_eV": 1.71}]}, "structure": {"cell": {"a": 6.683, "b": 7.471, "c": 10.013, "alpha": 87.54, "beta": 82.14, "gamma": 69.63}, "sites": [["K", "2i", 0.1111, 0.3785, 0.2272], ["K", "2i", 0.2524, 0.7367, 0.4432], ["K", "2i", 0.2597, 0.8573, 0.0594], ["Ge", "2i", 0.3062, 0.1111, 0.7253], ["O", "2i", 0.3997, 0.0032, 0.2915], ["O", "2i", 0.4577, 0.5071, 0.2101], ["H", "2i", 0.3556, 0.0796, 0.3751], ["H", "2i", 0.4365, 0.4328, 0.8279], ["H", "2i", 0.4462, 0.6199, 0.7652], ["S", "2i", 0.1645, 0.8863, 0.7432], ["S", "2i", 0.2293, 0.2967, 0.5506], ["S", "2i", 0.2292, 0.271, 0.9148]], "relaxed_in": "r²SCAN", "starting_structure": "a calculated one from the Materials Project"}, "ground_state": {"method": "r²SCAN", "program": "our DFT code", "energy_above_hull_meV_per_atom": 0, "magnetic_order": "none"}, "notes_on_the_results": {"notes": ["Charges from +1 to −1 were calculated, in a supercell of 72 atoms whose images lie 11.6 Å apart. There, at one mean-value k-point, away from Γ, VASP relaxed 13 defect structures with PBEsol, and then, with r²SCAN, the best at each charge that the defect held. A relaxation stops, often at its first step in the second functional, once it is predicted to gain under 4 meV more in the first or 8 meV in the second, and that gain is counted. One that runs out of steps may have up to 50 meV left. The size correction (after Kumagai and Oba) uses a static permittivity of 6.3 to 11.6 by axis. Of two sites it is on the one that is lowest at a charge of +1, by 0.29 eV in PBEsol. Its other charges were started only there, and on another site its levels may differ.", "VASP then ran HSE06 on three of the defect's structures and on the perfect cell, with the atoms held. Those are the states that were stable in r²SCAN or might become so, and the hybrid hasn't tested any other charge. The valence-band top is the perfect cell's highest level, moved by r²SCAN's step from its k-point to the true top, and the gap of 4.3 eV is HSE06's by our DFT code.", "As the Fermi level rises through the gap, the defect's charge goes from +1 to −1. (+1/−1) lies 2.57 eV above the valence-band top and 1.71 eV below the conduction-band bottom. It takes more than one electron at once (negative U), and there the charge 0 lies 0.80 eV higher.", "Counting from the valence-band top, the study from r²SCAN's energies, in the same gap, has (+1/−1) at 2.49 eV.", "At a charge of +1, it has 1 Ge at 1.87 Å and 1 H at 2.05 Å, where O had 1 H at 0.98 Å and 1 Ge at 1.84 Å, and one H atom has moved 1.0 Å away from the defect's site. At a charge of −1, it has 1 H at 1.99 Å and 4 K at 2.51 to 2.68 Å, where O had 1 H at 0.98 Å, and lies 1.6 Å off the site, and one H atom has moved 0.9 Å off its site.", "At a charge of +1, HSE06 leaves a force of 0.8 eV/Å, net of any in the perfect cell, on an atom, so that state might gain up to some tenths of an eV by relaxing.", "HSE06 often makes so wide a gap too narrow, by a few tenths of an eV or, in the widest, by over 2 eV, so levels may lie further from one edge or both than is given, and one just inside the true gap may be missed."], "on_the_method": {"known_error": "Twenty donors' levels were 0.13 eV from measured ones on average, but the eight deeper than 0.1 eV were 0.3 off and the worst 1.2."}}, "run_times": {"this_property": ["Our DFT code, r²SCAN single point (24 atoms, 24 k-points): 13 s on 4 vCPUs (Intel Xeon).", "Our DFT code, HSE06 single point (24 atoms, 12 k-points): 52 s on 16 vCPUs (AMD EPYC).", "Our DFT code, r²SCAN single point with band energies (24 atoms, 48 k-points, bands at 4 k-points): 10 s on 16 vCPUs (Intel Xeon).", "Our DFT code, r²SCAN DFPT Γ-point phonons, permittivity and Born charges with their ground state (24 atoms, 24 k-points, further k-points of its own for the field's response): 80 s on 16 vCPUs (Intel Xeon).", "pydefect, finite-size charge corrections, 14 runs: 2 to 4 s each on 4 vCPUs (AMD EPYC), summing to 41 s.", "Its runs, timed or not, include those on the perfect crystal, and the semilocal search for the defect's structures."]}}